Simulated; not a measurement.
{"formula": "LaRh2GaGe", "space_group": "I4mm", "property": "Bader charges", "method": {"name": "r²SCAN, with Bader's analysis of the density", "program": "our DFT code", "known_error": "In our tests on over 100 crystals, our DFT code's and VASP's mean charges of an element differed by 0.01 e in the median, and by about 0.3 e at most, in perchlorates, where our DFT code's match a calculation with all the electrons."}, "notes": ["A Bader charge is not an oxidation state: in a salt it's usually smaller, and in an alloy it also counts how the atoms share the space.", "Our own script averages the atoms' charges, and gives any maximum of the density on a bond between two like atoms of a non-metal or metalloid to those atoms.", "Electrons between the atoms, as in an electride, count as an atom's unless the density has a maximum there."], "structure": {"cell": {"a": 4.241, "c": 10.442}, "sites": [["La", "2a", 0, 0, 0], ["Rh", "4b", 0, 0.5, 0.2465], ["Ga", "2a", 0, 0, 0.3691], ["Ge", "2a", 0, 0, 0.6296]], "relaxed_in": "r²SCAN", "starting_structure": "a calculated one from the Open Quantum Materials Database"}, "values": {"mean_charges_e": {"La": 1.6, "Rh": -0.74, "Ga": 0.07, "Ge": -0.2}, "mean_basin_volumes_Å3": {"La": 21.4, "Rh": 19.6, "Ga": 15.8, "Ge": 17.6}}, "ground_state": {"method": "r²SCAN", "program": "our DFT code", "energy_above_hull_meV_per_atom": 0, "magnetic_order": "none"}, "run_times": {"this_property": ["Our DFT code, r²SCAN single point with Bader charges (5 atoms, 972 k-points): 20 s on 4 vCPUs (AMD EPYC)."]}}